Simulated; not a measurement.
{"formula": "Tl3Ca2PaSe6", "space_group": "C2/m", "property": "relaxed structure and formation energy", "method": {"name": "r²SCAN+rVV10", "program": "dft", "known_error": "On compounds of Pa to Cm in our tests, with or without rVV10, it missed over 50 measured formation enthalpies by 0.07 to 0.08 eV per atom and 147 volumes by 2.2% on average. Its competing phases and elements may have used any of our builds. Put on one zero, their energies agreed within 0.13 meV per atom in nine of ten, but about one magnetic run in fifty ended in another state."}, "notes": ["A learned potential took the relaxation's first steps, and DFT finished it. No distortion of lower symmetry was looked for, except any that an order of spins or orbitals brings, so the crystal may be unstable against one.", "The values with spin–orbit coupling rest on a further run, with no atom moved. All the others leave it out. With Pa to Cm we haven't tested the coupling's effect on the formation energy against measurement, and it can differ much between functionals and between programs.", "The hull is built from a list of measured and predicted phases of these elements, in the same method. Most of those were relaxed by a learned potential and then loosely by DFT, which in a few left the potential's cell as it was.", "In our tests the cohesive energies of Th to Cm missed by up to 1 eV per atom.", "Without spin–orbit coupling, which lowers free atoms of Tl, Pb, Bi and Po, the cohesive energy is too high.", "A label such as Tl1 counts that element's sites, in the structure's order.", "The formation energy is relative to hcp Tl, fcc Ca, tetragonal Pa and trigonal Se.", "Our list of phases has no other structure of this formula, so none was compared.", "Few compounds of Pa have been made, so a missing competing phase is likelier than usual.", "Protactinium has no stable isotope, so this crystal is radioactive.", "The gap in r²SCAN+rVV10 is typically 20 to 30% too narrow, by our tests.", "With spin–orbit coupling a gap in r²SCAN+rVV10 is usually too narrow, so it needn't be nearer the real one than the gap without."], "structure": {"cell": {"a": 7.277, "b": 12.566, "c": 8.006, "beta": 107.41}, "sites": [["Tl", "2a", 0, 0, 0], ["Tl", "4g", 0, 0.3296, 0], ["Ca", "4h", 0, 0.166, 0.5], ["Pa", "2d", 0, 0.5, 0.5], ["Se", "4i", 0.2569, 0, 0.7129], ["Se", "8j", 0.2262, 0.3428, 0.7062]], "relaxed_in": "r²SCAN+rVV10", "before_relaxation": {"source": "a calculated one from the Alexandria database", "space_group": "C2/m", "cell": {"a": 7.372, "b": 12.74, "c": 8.087, "beta": 107.49}, "sites": [["Tl", "2a", 0, 0, 0], ["Tl", "4g", 0, 0.331, 0], ["Ca", "4h", 0, 0.1662, 0.5], ["Pa", "2d", 0, 0.5, 0.5], ["Se", "4i", 0.2574, 0, 0.7103], ["Se", "8j", 0.2249, 0.3436, 0.7045]]}}, "values": {"formation_energy_eV_per_atom": -1.443, "energy_above_hull_meV_per_atom": 0, "cohesive_energy_eV_per_atom": 4.32, "band_gap_eV": 1.36, "gap_is_direct": false, "least_direct_gap_eV": 1.42, "density_g_per_cm3": 6.65, "volume_Å3_per_atom": 29.1, "magnetic_order": "none", "formation_energy_with_spin_orbit_eV_per_atom": -1.413, "band_gap_with_spin_orbit_eV": 1.22, "least_direct_gap_with_spin_orbit_eV": 1.22, "dimensions_of_bonding": 3, "is_polar": false, "nearest_neighbours_Å": {"Pa–Se": 2.78, "Ca–Se": 2.95, "Tl–Se": 3.25}, "neighbours": {"Tl1": "6 Se (4 at 3.26 and 2 at 3.37 Å) [TlSe₆ octahedron, angles 75 to 105°]", "Tl2": "6 Se (4 at 3.25 and 2 at 3.38 Å) [TlSe₆ octahedron, angles 75 to 102°]", "Ca": "6 Se (2 at 2.95, 2 at 2.96 and 2 at 2.97 Å) [CaSe₆ octahedron, angles 83 to 94°]", "Pa": "6 Se (4 at 2.78 and 2 at 2.80 Å) [PaSe₆ octahedron]", "Se1": "1 Pa at 2.80 Å, 2 Ca at 2.97 Å and 3 Tl (2 at 3.25 and 1 at 3.37 Å)", "Se2": "1 Pa at 2.78 Å, 2 Ca at 2.95 and 2.96 Å and 3 Tl (1 at 3.25, 1 at 3.26 and 1 at 3.38 Å)"}, "lowest_mixture_of_other_formulas": [{"formula": "Tl3PaSe4", "space_group": "Cmmm", "share_of_atoms": 0.667, "formation_energy_eV_per_atom": -0.936, "structure_is_from": "Alexandria"}, {"formula": "CaSe", "space_group": "Fm-3m", "share_of_atoms": 0.333, "formation_energy_eV_per_atom": -2.337, "structure_is_from": "the Materials Project"}], "energy_above_that_mixture_meV_per_atom": -40}, "notes_on_the_results": {"notes": ["Through its 6 Se, each Tl shares edges with 6 Tl, 4 Ca and 2 Pa, and corners with 4 Ca and 2 Pa. Through its 6 Se, Ca shares edges with 6 Tl, 3 Ca and 3 Pa, and corners with 6 Tl. Through its 6 Se, Pa shares edges with 6 Tl and 6 Ca, and corners with 6 Tl.", "No moments survive from a start with parallel spins.", "The band gap is indirect, from the zone-boundary point k = (0, 0, 0.5) to the zone-boundary point k = (0, 1, 0.5). The least direct gap lies at the zone-boundary point k = (0, 0, 0.5). Here k is in the reciprocal axes of the conventional cell."]}, "run_times": {"relaxation_and_ground_state": ["The learned potential PET-MAD, first guess at the structure, which DFT may not use (12 atoms): 17 s on 4 vCPUs (AMD EPYC).", "r²SCAN+rVV10 single point, 2 runs (12 atoms): 21 s (3×3×3 k-mesh) and 25 s (24 k-points, spin-polarised) on 4 vCPUs (Intel Xeon).", "r²SCAN+rVV10 relaxation, 2 runs (12 atoms): 10 s (24 k-points, 6 steps) and 11 s (5×5×5 k-mesh, 2 steps) on 16 vCPUs (AMD EPYC).", "r²SCAN+rVV10 single point with band energies, 2 runs (12 atoms, 24 k-points): 10 s (bands at 77 k-points) and 13 s (bands at 56 k-points) on 16 vCPUs (Intel Xeon).", "r²SCAN+rVV10+SOC single point with band energies, 2 runs (12 atoms, 3×3×3 k-mesh): 12 s (bands at 11 k-points) and 12 s (with a search for the band edges over many further k-points) on 16 vCPUs (AMD EPYC).", "Together these used 22 vCPU-minutes."]}}